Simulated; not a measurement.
{"formula": "NdB3O6", "space_group": "C2/c", "property": "point defect", "of": {"defect": "Ge on B's site", "site": ["B", "8f", 0.2254, 0.433, 0.0839]}, "method": {"name": "r²SCAN supercell at one k-point, searched from several starting structures in PBEsol, relaxed in VASP, given its energies by single points in our DFT code, corrected for its size, and set against HSE06's band edges", "program": "VASP 6.6.1 for the supercells' structures, with our DFT code for their energies, our DFT code for the band edges and the permittivity, and pydefect 0.10.1 for the correction", "known_error": "Twenty donors' levels were 0.15 eV from measured ones on average, but the seven deeper than 0.1 eV were 0.4 off and the worst 1.4; formation energies were 0.5 eV off for Schottky and Frenkel pairs, nearly all in halides, and a like calculation of neutral oxygen vacancies was 0.8 eV off. All those tests but the oxygen vacancies' had VASP's energies for the supercells, and not our DFT code's. The cells weren't relaxed again in our DFT code, which would usually change the energies only slightly."}, "notes": ["Aligned by the mean electrostatic potential, HSE06's valence-band top lies 0.86 eV below r²SCAN's, and its conduction-band bottom 0.28 eV above r²SCAN's, whose gap is 6.24 eV with the supercell's settings. The 4f electrons of Nd are held in the core, so any band edge, level or trapping that they would bring is left out. Unless it is said below, a deep level stays put while those edges move, so its depth changes by that edge's shift.", "The remaining notes are on the crystal's structure and ground state.", "A real form can lie above another if it is made at high pressure or temperature. DFT can also misrank two forms, as r²SCAN puts rutile above anatase, and hcp Co above bcc.", "Nd is calculated as trivalent, with its 4f electrons held in the core, so their moment and levels are left out. Its PAW file is pslibrary's, regenerated with an added f projector that was set by agreement with VASP.", "The gap in r²SCAN is usually too narrow, but the 4f levels that are left out, above all Pr's and Tb's, can really lie inside a wide gap, and make the real one narrower still."], "caution": "Some of these results are doubtful; see the notes after them.", "structure": {"cell": {"a": 9.8, "b": 8.102, "c": 6.37, "beta": 126.56}, "sites": [["Nd", "4e", 0, 0.1984, 0.25], ["B", "4e", 0, 0.7791, 0.25], ["B", "8f", 0.2254, 0.433, 0.0839], ["O", "8f", 0.1022, 0.3123, 0.9926], ["O", "8f", 0.1056, 0.1118, 0.712], ["O", "8f", 0.2006, 0.4121, 0.5009]], "relaxed_in": "r²SCAN", "starting_structure": "a measured one from the Crystallography Open Database"}, "values": {"host_band_gap_eV": 7.38, "stable_charges": [1, -1], "further_charges_may_be_stable": true, "transition_levels": [{"charges": "+1/-1", "above_valence_band_eV": 3.58, "below_conduction_band_eV": 3.8}], "formation_energy_with_fermi_level_at_valence_band_top_eV": {"+1": -1.79, "0": 2.45, "-1": 5.37}, "formation_energy_with_fermi_level_in_mid_gap_eV": 1.68, "growth_for_these_energies": {"favours_the_defect": "most", "chemical_potentials_from_elements_at_0_K_eV": {"Ge": 0.0, "B": -2.41}, "in_equilibrium_with": ["elemental Ge", "solid GeO₂ from the Materials Project", "solid Nd₂GeB₂O₈ from the Materials Project"]}}, "ground_state": {"method": "r²SCAN", "program": "our DFT code", "energy_above_hull_meV_per_atom": 11, "magnetic_order_without_4f_moments": "none"}, "notes_on_the_results": {"notes": ["Charges from +1 to −3 were calculated, in a supercell of 80 atoms whose images lie 9.8 Å apart. There, at one mean-value k-point, away from Γ, VASP relaxed 20 defect structures with PBEsol, and then, with r²SCAN, the best at each charge that the defect held. A relaxation stops, often at its first step in the second functional, once it is predicted to gain under 4 meV more in the first or 8 meV in the second, and that gain is counted. One that runs out of steps may have up to 50 meV left. The size correction (after Kumagai and Oba) uses a static permittivity of 7.7 to 8.6 by axis. Of two sites it is on the one that is lowest at a charge of +1, by 0.69 eV in PBEsol. Its other charges were started only there, and on another site its levels may differ.", "The formation energies and levels are from single points in our DFT code with r²SCAN, at the same k-point, on the structures that VASP relaxed: the perfect cell's and the defect's at charges of +1, 0, −1, −2 and −3. The elements' energies are our DFT code's too, as the chemical potentials are. The structures, the spins, the orbitals that decide which states count and the relaxation that follows a capture are VASP's. So are r²SCAN's own gap and band edges above. Our DFT code holds the 4f electrons of Nd in the core too, with an f projector that was set by agreement with VASP.", "The level (+1/−1) takes more than one electron at once (negative U), and there the charge 0 lies 0.66 eV higher.", "At a charge of +1, it has 4 O at 1.69 to 1.82 Å, where B had 3 O at 1.33 to 1.41 Å, and lies 0.6 Å off the site. At a charge of −1, it has 3 O at 1.83 to 1.88 Å, where B had 3 O at 1.33 to 1.41 Å, and lies 0.7 Å off the site, and one O atom has moved 0.9 Å off its site. At a charge of −3, it has 2 O at 1.88 to 1.97 Å, where B had 3 O at 1.33 to 1.41 Å (of which 1 O is now 2.54 Å away), and lies 1.1 Å off the site, and one O atom has moved 0.9 Å off its site.", "The following capture's numbers are only for information, and aren't settled, since the energy of one of its two charges isn't. At a charge of −3 the defect can capture a hole from the valence-band top, which frees 6.50 eV. The atoms then move, by 4.3 amu^½ Å in mass-weighted distance, and give 1.39 eV to phonons, so the emission peaks at 5.11 eV. Of that relaxation, 0.38 eV is the correction for the cell's size, mostly for the ions' polarisation beyond it. The motion and its forces are only those within the cell. By the forces that set off that motion, the phonons' mean energy is 69 meV, and so the Huang–Rhys factor is 20. That makes the band 0.73 eV wide at half its height in the cold, and 0.78 eV at 300 K. The two states' parabolas cross 4.7 eV up, which is the classical barrier to capture without light. Any error in HSE06's gap passes into these energies. This capture is at the level (−2/−3), 6.50 eV above the valence-band top and 0.88 eV below the conduction-band bottom. That isn't among the levels above, since the state at a charge of −2 misses being stable by 0.05 eV where it comes nearest. In that state, with one unpaired electron and 62% of the atoms' spin on one Ge, one B and one Nd, it has 3 O at 1.86 to 2.00 Å, where B had 3 O at 1.33 to 1.41 Å, and lies 0.8 Å off the site, and one O atom has moved 1.0 Å off its site.", "At a charge of −3, but for the move of the conduction-band bottom to HSE06's, electrons are bound hardly more deeply than in the perfect crystal, if at all, and may lie on the host. So that charge isn't counted. Whether a charge more negative than −1 is stable isn't known, since that turns on an energy that this method can't give.", "These numbers aren't settled, and are only for information. With the Fermi level at the valence-band top, the formation energy came out at 11.98 eV at a charge of −2 and 18.48 eV at −3. Counted from the valence-band top, the runs put the level (−1/−3) at 6.55 eV.", "O₂ is taken as no richer than at 1000 K and 1 bar, and all else is at 0 K. With the Fermi level less than 1.79 eV above the valence-band top, or less than 2.01 eV below the conduction-band bottom, its energy is below zero, so it would form until it had pushed the Fermi level back. The supercell's shape and volume were held, and the strain around this Ge reaches its images, so the formation energies may be too high or too low.", "Only the nearest neighbours are listed, so longer bonds may be left out. HSE06 often makes so wide a gap too narrow, by a few tenths of an eV or, in the widest, by over 2 eV, so levels may lie further from one edge or both than is given, and one just inside the true gap may be missed. The edges' error also passes into the formation energies of charged states, and of those with a shallow or localised carrier.", "The remaining notes are on the crystal's structure and ground state.", "The crystal lies 11 meV per atom above another structure of this formula, one from the Materials Project in space group Pnma."]}, "run_times": {"this_property": ["Our DFT code, r²SCAN single point (20 atoms, 48 k-points): 6 s on 4 vCPUs (AMD EPYC).", "Our DFT code, HSE06 single point with band energies (20 atoms, 3×3×3 k-mesh, bands at 5 k-points): 58 s on 16 vCPUs (AMD EPYC).", "Our DFT code, r²SCAN single point with band energies (20 atoms, 100 k-points, bands at 4 k-points): 16 s on 4 vCPUs (AMD EPYC).", "Our DFT code, r²SCAN DFPT Γ-point phonons, permittivity and Born charges with their ground state (20 atoms, 48 k-points): 4.6 min on 16 vCPUs (AMD EPYC).", "pydefect, finite-size charge corrections, 23 runs: 2 to 3 s each on 4 vCPUs, summing to 49 s.", "Our DFT code, r²SCAN single point, 6 runs (80 atoms, 1 k-point): from 6 s (charged cell) to 12 s on 16 vCPUs (Intel Xeon), summing to 49 s.", "Its runs, timed or not, include those on the perfect crystal, and any on an element, but not those behind its hull of competing phases."]}}